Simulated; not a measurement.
{"formula": "TlSbP2S6", "space_group": "P2_1", "property": "Pockels effect", "method": {"name": "r²SCAN perturbation theory for χ⁽²⁾, the Raman tensors and the Born charges, and r²SCAN+rVV10 finite displacements for the vibrations at Γ, in a clamped cell at 0 K and at low optical frequency", "program": "The DFT code, with our own scripts for combining those by Veithen, Gonze and Ghosez's formula", "known_error": "In our tests on ten bulk crystals with gaps over 1.5 eV in r²SCAN, a main entry was typically 16% from the measured one and 0.6 to 1.3 times it, but three or four times off against films of AlN and GaN, and other entries were rougher."}, "notes": ["r is in Voigt's notation, with x along a, y along b and z normal to both. Symmetry gives the entries that aren't listed, and all change sign in the inverted crystal.", "Each largest value is over all polarisations of the light and directions of the field. The field's sense, which isn't given, is the one that makes r positive, and its parts' signs follow that.", "A field E changes the refractive index n by −n³rE/2.", "The electrons' and the ions' parts are given for the six largest entries only.", "The tests that give the known error had no compound of Tl.", "The values leave out spin–orbit coupling.", "The remaining notes are on the crystal's structure and ground state.", "The gap in r²SCAN+rVV10 is typically 20 to 30% too narrow, by our tests."], "structure": {"cell": {"a": 6.592, "b": 7.667, "c": 9.597, "beta": 91.13}, "sites": [["Tl", "2a", 0.1898, 0, 0.006], ["Sb", "2a", 0.3159, 0.7119, 0.4834], ["P", "2a", 0.1939, 0.2917, 0.3259], ["P", "2a", 0.3002, 0.5106, 0.1916], ["S", "2a", 0.0707, 0.7062, 0.7529], ["S", "2a", 0.0897, 0.6964, 0.2291], ["S", "2a", 0.1683, 0.4069, 0.5206], ["S", "2a", 0.3309, 0.4247, 0.0003], ["S", "2a", 0.4123, 0.1014, 0.3245], ["S", "2a", 0.441, 0.0863, 0.6991]], "relaxed_in": "r²SCAN+rVV10", "starting_structure": "a calculated one from the Materials Project"}, "values": {"largest_r_pm_per_V": 10.5, "largest_n3r_pm_per_V": 165, "largest_n3r_over_the_permittivity_along_the_field_pm_per_V": 12.6, "of_the_largest_r": {"light_polarised": "at θ = 75° from z and φ = 119° from x", "field": "at θ = 78° from z and φ = 121° from x", "electrons_part_pm_per_V": 3.52, "ions_part_pm_per_V": 6.95, "clamped_permittivity_along_the_field": 13.3, "vibrations_that_give_most": [{"frequency_cm-1": 72, "part_pm_per_V": 1.45, "kinetic_energy": "50% on S, 37% on Sb and 10% on P"}]}, "of_the_largest_n3r_over_the_permittivity": {"light_polarised": "at θ = 77° from z and φ = 116° from x", "field": "at θ = 81° from z and φ = 110° from x", "refractive_index": 2.505, "r_pm_per_V": 10.3, "electrons_part_pm_per_V": 3.86, "ions_part_pm_per_V": 6.46, "clamped_permittivity_along_the_field": 12.8, "vibrations_that_give_most": [{"frequency_cm-1": 72, "part_pm_per_V": 0.9, "kinetic_energy": "50% on S, 37% on Sb and 10% on P"}, {"frequency_cm-1": 81, "part_pm_per_V": 0.86, "kinetic_energy": "80% on S"}]}, "r_pm_per_V": {"r22": -9.85, "r61": -5.28, "r12": -4.43, "r52": 2.83, "r41": 2.45, "r63": 1.95, "r43": -1.62, "r32": -1.16}, "electrons_parts_pm_per_V": {"r22": -4.62, "r61": -0.69, "r12": -0.68, "r52": 0.64, "r41": 0.69, "r63": 0.69}, "ions_parts_pm_per_V": {"r22": -5.23, "r61": -4.59, "r12": -3.75, "r52": 2.19, "r41": 1.76, "r63": 1.27}, "refractive_indices_for_light_polarised": {"along b": 2.497, "at θ = 61° from z and φ = 180° from x": 2.533, "at θ = 29° from z and φ = 0° from x": 2.687}}, "ground_state": {"method": "r²SCAN+rVV10", "program": "dft", "energy_above_hull_meV_per_atom": 0, "magnetic_order": "none"}, "notes_on_the_results": {"notes": ["The electrons' response keeps r²SCAN's own gap, which is about 2.2 eV on its k-mesh, though a mesh can miss the band edges. The cell is clamped, as above its acoustic resonances, so the part that a piezoelectric strain adds is left out.", "The product n³r is largest for about the same light and field as r."]}, "run_times": {"this_property": ["r²SCAN DFPT Raman tensors and χ⁽²⁾ with their ground state (20 atoms, 36 k-points, 120-point k-mesh for the density and further k-points of its own for the field's response): 3.6 min on 16 vCPUs (AMD EPYC).", "r²SCAN+rVV10 finite-difference Γ-point phonons with their ground state (20 atoms, 36 k-points): 5.3 min on 16 vCPUs (AMD EPYC).", "r²SCAN DFPT permittivity and Born charges with their ground state (20 atoms, 36 k-points, further k-points of its own for the field's response): 11 min on 4 vCPUs (AMD EPYC 7R43).", "Together these used 3.1 vCPU-hours."]}}